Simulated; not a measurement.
{"formula": "Zr2MnRh", "space_group": "P4/mmm", "property": "plasma frequency and Fermi velocity", "method": {"name": "r²SCAN", "program": "The DFT code and BoltzTraP2 26.3.1", "known_error": "In our tests on 28 metals, its plasma frequencies missed the measured ones by 13% in the median and were mostly too high, most of all in the magnets Fe and FeSn, at 1.7 and 2.6 times the measured."}, "notes": ["BoltzTraP2 interpolated the bands from 272 irreducible k-points. The sums over the Fermi surface are at 300 K, without spin–orbit coupling. The plasma frequency is Drude's, unscreened. All electrons are taken to have one mean free path λ, which isn't calculated. Correlations that make electrons heavier are left out.", "These are the figures of the magnetic order that is given, and can change much with that order.", "The remaining notes are on the crystal's structure and ground state.", "r²SCAN can give a metal moments that are too large, or that the real one lacks, and can choose the wrong order."], "caution": "The crystal's structure or ground state is in some doubt; see the notes after the results.", "structure": {"cell": {"a": 4.703, "c": 3.225}, "sites": [["Zr", "2e", 0, 0.5, 0.5], ["Mn", "1a", 0, 0, 0], ["Rh", "1c", 0.5, 0.5, 0]], "relaxed_in": "r²SCAN", "starting_structure": "a calculated one from the Alexandria database"}, "values": {"plasma_frequency_eV": 5.44, "rms_fermi_velocity_1e5_m_per_s": 4.73, "resistivity_times_mean_free_path_1e-16_ohm_m2": 8.54, "lowest_plasma_frequency_eV": 5.38, "highest_plasma_frequency_eV": 5.56, "resistivity_times_mean_free_path_along_best_axis_1e-16_ohm_m2": 7.98, "resistivity_times_mean_free_path_along_worst_axis_1e-16_ohm_m2": 8.84, "spin_polarisation_of_current_percent": 31}, "ground_state": {"method": "r²SCAN", "program": "dft", "energy_above_hull_meV_per_atom": 108, "magnetic_order": "ferromagnetic", "kind_of_order_is_decided_in_this_method": false}, "notes_on_the_results": {"notes": ["The plasma frequency is 5.38 eV in the ab plane and 5.56 along c, with a root mean square of 5.44.", "The resistivity times λ is 8.84 × 10⁻¹⁶ Ω m² in the ab plane and 7.98 along c, with a harmonic mean of 8.54.", "The mean plasma frequency is 4.40 eV for the majority spin and 3.20 eV for the minority spin, which add in squares. In these sums the two spins have 0.35 and 0.55 states per eV and atom, with root-mean-square velocities of 6.12 and 3.56 × 10⁵ m/s. With one relaxation time, the current's spin polarisation is 31%, in favour of the majority spin.", "The remaining notes are on the crystal's structure and ground state.", "The magnetic order is undecided, since the lowest states are too close to rank with confidence."]}, "run_times": {"this_property": ["r²SCAN single point with band energies (4 atoms, 2,744 k-points, bands at 110 k-points, spin-polarised): 44 s on 4 vCPUs (Intel Xeon).", "r²SCAN single point with band energies, 2 runs (4 atoms, 2,744 k-points, spin-polarised): 7 s (bands at 272 k-points) and 8 s (bands at 320 k-points) on 16 vCPUs (AMD EPYC).", "BoltzTraP2, band interpolation and Boltzmann transport, 2 runs (4 atoms): 9 s (10 bands, 110 irreducible k-points) and 10 s (11 bands, 272 irreducible k-points) on 4 vCPUs (AMD EPYC).", "Together these used 8.2 vCPU-minutes."]}}